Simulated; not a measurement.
{"material": "Ru(0001) on ZrN(110) (rock salt structure)", "family": "metal films on conducting carbides and nitrides", "design": {"metal": "Ru(0001)", "substrate": "ZrN(110)"}, "interface": "Ru(0001) on ZrN(110) (rock salt structure)", "metal_structure": "hcp", "model": "A clean film on a clean face, at 0 K. It is strained to a common cell with at least six of its atoms to a layer, and never to a smaller one or a multiple of that, even where the two lattices match, so it usually meets the face at many different sites. The work of adhesion is the work to part them, or twice the metal's surface energy if that is less. The contact angle follows from it by the Young–Dupré equation.", "method": "r²SCAN+rVV10 with PAW at 450 eV, in the DFT code. The learned potential PET-MAD searched for the face's reconstruction and the film's placing, and DFT relaxed the lowest that it found, with the ceramic's lower half held and the film's outer layers rigid. There is no dipole correction. Each material's crystal and surface energy, and an insulator's band edges, were calculated once beforehand, and aren't among this design's timed runs.", "check_against_measurements": {"summary": "The work of adhesion was compared with published wetting, mostly read at second hand (Samsonov 1980, Xiao 1996, Nicholas 1998, Frage 2002, and others). Nearly all is of liquid drops, whose works were divided by 0.78, the median ratio of the liquids' measured tensions to the calculated surface energies. Only six pairs on these crystals were scored, too few for a verdict. Changes between Ag, Cu, Co and Ni on TiN were 0.89 J/m² off, against 1.68 for predicting none. The one change of substrate was 2.7 J/m² off, against a single doubtful angle for Co on ZrN, so the least change is supported only for a change of metal. On TiN and TiC, Ag, Cu, Co and Sn came out 0.5 to 1.2 J/m² too high. Pairs that reacted in the laboratory or were disputed were left out, though some are allowed here, such as Co on TiC. The angle was not scored, and the height is unchecked. Those six are all on the rock salt structure. Two that were found later, Cu on Mo₂C and Ag on Ti₂SnC, were missed by 0.1 and 0.2 J/m². The second was calculated to wet fully, so its value is just twice silver's surface energy. The other structures are unchecked, as are films of Sb, Bi and compounds.", "properties": {"work of adhesion": {"bar": "missed, with an error in a change of 1.30 J/m² where at most 0.45 was allowed, on 4 independent changes where 8 were needed", "least_change_taken_as_resolved": "1.5 J/m²"}}}, "caution": "Some of these results are doubtful; see the notes after them.", "work_of_adhesion_J_per_m2": 3.56, "work_to_part_J_per_m2": 3.56, "work_to_part_before_sides_relax_J_per_m2": 4.49, "work_to_part_by_PET_MAD_J_per_m2": 2.91, "given_back_as_sides_relax_J_per_m2": {"film": 0.82, "ceramic": 0.11}, "contact_angle_degrees": 84, "metal_surface_energy_J_per_m2": 3.24, "ceramic_surface_energy_mean_of_both_faces_J_per_m2": 3.06, "first_layer_above_highest_ceramic_atom_angstrom": 2.19, "first_layer_to_nearest_ceramic_atom": {"Ru–Zr": {"least_angstrom": 2.49, "mean_angstrom": 2.76, "film_atoms": 12, "film_atoms_near_the_least": 8, "near_means_within_angstrom": 0.35}, "Ru–N": {"least_angstrom": 2.11, "mean_angstrom": 2.79, "film_atoms": 12, "film_atoms_near_the_least": 3, "near_means_within_angstrom": 0.35}}, "in_the_top_angstrom_of_a_cell_of_the_bare_face": "1 N and 1 Zr", "area_angstrom2": 74.1, "film_principal_strains": [0.0006, -0.0197], "angle_as_laid_between_film_shortest_in_plane_bond_and_face_shortest_repeat_degrees": 25.2, "k_mesh": [3, 3, 1], "structure_relaxed_by_PET_MAD": {"cell_angstrom": [[-6.473, 4.577, 0.0], [-3.237, -9.154, 0.0], [0.0, 0.0, 27.774]], "elements": ["Zr", "Zr", "Zr", "Zr", "Zr", "N", "N", "N", "N", "N", "Zr", "Zr", "Zr", "Zr", "Zr", "N", "N", "N", "N", "N", "Zr", "Zr", "Zr", "Zr", "Zr", "N", "N", "N", "N", "N", "Zr", "Zr", "Zr", "Zr", "Zr", "N", "N", "N", "N", "N", "Zr", "Zr", "Zr", "Zr", "Zr", "N", "N", "N", "N", "N", "Zr", "Zr", "Zr", "Zr", "Zr", "N", "N", "N", "N", "N", "Ru", "Ru", "Ru", "Ru", "Ru", "Ru", "Ru", "Ru", "Ru", "Ru", "Ru", "Ru", "Ru", "Ru", "Ru", "Ru", "Ru", "Ru", "Ru", "Ru", "Ru", "Ru", "Ru", "Ru", "Ru", "Ru", "Ru", "Ru", "Ru", "Ru", "Ru", "Ru", "Ru", "Ru", "Ru", "Ru", "Ru", "Ru", "Ru", "Ru", "Ru", "Ru", "Ru", "Ru", "Ru", "Ru", "Ru", "Ru"], "positions_angstrom": [[-4.854, -2.287, 5.529], [-4.854, 2.29, 5.529], [-1.617, -2.287, 5.529], [-4.854, -6.864, 5.529], [-8.09, -2.287, 5.529], [-4.854, -4.577, 5.5], [-4.854, 0.0, 5.5], [-8.091, 0.0, 5.5], [-1.617, 0.0, 5.5], [-8.091, -4.577, 5.5], [-6.472, -4.576, 6.931], [-6.472, 0.001, 6.931], [-3.235, -4.576, 6.931], [-3.235, 0.001, 6.931], [-9.708, -4.576, 6.931], [-6.472, -2.288, 6.994], [-6.472, 2.29, 6.994], [-3.236, -2.288, 6.994], [-6.472, -6.865, 6.994], [-3.236, -6.865, 6.994], [-4.855, -2.288, 8.634], [-4.855, 2.289, 8.634], [-1.618, -2.288, 8.634], [-4.855, -6.866, 8.634], [-8.091, -2.288, 8.634], [-4.855, -4.577, 8.634], [-4.855, -0.0, 8.634], [-1.618, -4.577, 8.634], [-1.618, -0.0, 8.634], [-8.091, -4.577, 8.634], [-6.482, -4.587, 10.256], [-6.48, 0.01, 10.258], [-3.236, -4.582, 10.259], [-3.233, 0.012, 10.26], [-0.002, 0.0, 10.278], [-6.478, -2.287, 10.262], [-6.493, 2.292, 10.298], [-3.23, -2.288, 10.263], [-3.237, 2.288, 10.273], [-3.218, -6.868, 10.297], [-4.858, -2.286, 11.897], [-4.874, 2.296, 11.95], [-1.67, -2.278, 11.985], [-4.846, -6.876, 11.948], [-8.05, -2.294, 11.978], [-4.864, -4.589, 11.905], [-4.855, 0.01, 11.912], [-8.094, -0.0, 11.947], [-1.628, 0.002, 11.964], [-8.083, -4.582, 11.96], [-6.42, -4.616, 13.532], [-6.448, 0.022, 13.532], [-3.283, -4.599, 13.534], [-3.299, 0.046, 13.558], [-9.71, -4.578, 13.563], [-6.47, -2.318, 13.374], [-6.498, 2.261, 13.432], [-3.244, -2.254, 13.379], [-6.475, -6.869, 13.351], [-3.212, -6.842, 13.427], [-9.494, -1.983, 15.585], [-11.566, -0.311, 15.906], [-11.887, -3.001, 15.849], [-12.17, -5.778, 15.892], [-12.404, -8.358, 15.966], [-13.78, 1.175, 15.895], [-14.015, -1.514, 15.861], [-14.367, -4.265, 15.901], [-14.574, -6.883, 14.768], [-16.212, -0.004, 16.065], [-16.403, -2.594, 15.622], [-16.766, -5.358, 15.969], [-10.061, -0.503, 17.993], [-12.217, 1.076, 17.982], [-12.5, -1.629, 17.98], [-12.764, -4.307, 17.944], [-13.076, -6.964, 18.024], [-14.419, 2.552, 18.027], [-14.619, -0.11, 17.98], [-14.949, -2.767, 17.957], [-15.186, -5.48, 18.013], [-10.362, -3.111, 17.992], [-10.632, -5.876, 18.015], [-17.323, -3.899, 17.987], [-9.448, -1.895, 20.146], [-11.606, -0.369, 20.146], [-11.875, -3.039, 20.146], [-12.145, -5.709, 20.146], [-12.415, -8.379, 20.146], [-13.763, 1.157, 20.146], [-14.033, -1.513, 20.146], [-14.303, -4.183, 20.146], [-14.572, -6.853, 20.146], [-16.191, 0.012, 20.146], [-16.46, -2.658, 20.146], [-16.73, -5.328, 20.146], [-10.077, -0.496, 22.274], [-12.235, 1.029, 22.274], [-12.504, -1.641, 22.274], [-12.774, -4.311, 22.274], [-13.044, -6.981, 22.274], [-14.392, 2.555, 22.274], [-14.662, -0.115, 22.274], [-14.932, -2.785, 22.274], [-15.202, -5.455, 22.274], [-10.347, -3.166, 22.274], [-10.617, -5.836, 22.274], [-17.359, -3.929, 22.274]]}, "structure_relaxed_by_DFT": {"cell_angstrom": [[-6.473, 4.577, 0.0], [-3.237, -9.154, 0.0], [0.0, 0.0, 27.774]], "elements": ["Zr", "Zr", "Zr", "Zr", "Zr", "N", "N", "N", "N", "N", "Zr", "Zr", "Zr", "Zr", "Zr", "N", "N", "N", "N", "N", "Zr", "Zr", "Zr", "Zr", "Zr", "N", "N", "N", "N", "N", "Zr", "Zr", "Zr", "Zr", "Zr", "N", "N", "N", "N", "N", "Zr", "Zr", "Zr", "Zr", "Zr", "N", "N", "N", "N", "N", "Zr", "Zr", "Zr", "Zr", "Zr", "N", "N", "N", "N", "N", "Ru", "Ru", "Ru", "Ru", "Ru", "Ru", "Ru", "Ru", "Ru", "Ru", "Ru", "Ru", "Ru", "Ru", "Ru", "Ru", "Ru", "Ru", "Ru", "Ru", "Ru", "Ru", "Ru", "Ru", "Ru", "Ru", "Ru", "Ru", "Ru", "Ru", "Ru", "Ru", "Ru", "Ru", "Ru", "Ru", "Ru", "Ru", "Ru", "Ru", "Ru", "Ru", "Ru", "Ru", "Ru", "Ru", "Ru", "Ru"], "positions_angstrom": [[-4.854, -2.287, 5.529], [-4.854, 2.29, 5.529], [-1.617, -2.287, 5.529], [-4.854, -6.864, 5.529], [-8.09, -2.287, 5.529], [-4.854, -4.577, 5.5], [-4.854, 0.0, 5.5], [-8.091, 0.0, 5.5], [-1.617, 0.0, 5.5], [-8.091, -4.577, 5.5], [-6.472, -4.576, 6.931], [-6.472, 0.001, 6.931], [-3.235, -4.576, 6.931], [-3.235, 0.001, 6.931], [-9.708, -4.576, 6.931], [-6.472, -2.288, 6.994], [-6.472, 2.29, 6.994], [-3.236, -2.288, 6.994], [-6.472, -6.865, 6.994], [-3.236, -6.865, 6.994], [-4.855, -2.288, 8.634], [-4.855, 2.289, 8.634], [-1.618, -2.288, 8.634], [-4.855, -6.866, 8.634], [-8.091, -2.288, 8.634], [-4.855, -4.577, 8.634], [-4.855, 0.0, 8.634], [-1.618, -4.577, 8.634], [-1.618, 0.0, 8.634], [-8.091, -4.577, 8.634], [-6.473, -4.591, 10.266], [-6.474, 0.012, 10.261], [-3.233, -4.583, 10.27], [-3.235, 0.013, 10.274], [0.003, -0.0, 10.272], [-6.46, -2.286, 10.256], [-6.489, 2.29, 10.286], [-3.244, -2.289, 10.253], [-3.236, 2.29, 10.262], [-3.222, -6.866, 10.286], [-4.852, -2.284, 11.946], [-4.864, 2.299, 11.938], [-1.678, -2.275, 11.962], [-4.845, -6.877, 11.939], [-8.033, -2.297, 11.952], [-4.862, -4.58, 11.875], [-4.84, 0.004, 11.878], [-8.09, 0.002, 11.904], [-1.634, 0.002, 11.92], [-8.073, -4.576, 11.914], [-6.426, -4.611, 13.472], [-6.447, 0.047, 13.467], [-3.261, -4.62, 13.486], [-3.284, 0.036, 13.505], [-9.706, -4.568, 13.469], [-6.502, -2.303, 13.388], [-6.496, 2.284, 13.388], [-3.202, -2.269, 13.404], [-6.475, -6.864, 13.406], [-3.21, -6.853, 13.386], [-9.483, -1.998, 15.551], [-11.573, -0.343, 15.833], [-11.88, -2.988, 15.722], [-12.189, -5.794, 15.809], [-12.42, -8.347, 15.899], [-13.785, 1.18, 15.81], [-14.035, -1.545, 15.744], [-14.383, -4.231, 15.834], [-14.559, -6.883, 14.726], [-16.212, -0.014, 15.958], [-16.43, -2.597, 15.553], [-16.788, -5.362, 15.87], [-10.077, -0.498, 17.923], [-12.214, 1.07, 17.904], [-12.499, -1.635, 17.895], [-12.769, -4.308, 17.85], [-13.082, -6.967, 17.961], [-14.401, 2.548, 17.963], [-14.633, -0.116, 17.888], [-14.939, -2.777, 17.903], [-15.196, -5.483, 17.928], [-10.361, -3.14, 17.911], [-10.627, -5.85, 17.94], [-17.332, -3.929, 17.904], [-9.454, -1.898, 20.032], [-11.612, -0.372, 20.032], [-11.882, -3.042, 20.032], [-12.151, -5.712, 20.032], [-12.421, -8.382, 20.032], [-13.77, 1.153, 20.032], [-14.039, -1.517, 20.032], [-14.309, -4.187, 20.032], [-14.579, -6.857, 20.032], [-16.197, 0.009, 20.032], [-16.467, -2.661, 20.032], [-16.736, -5.331, 20.032], [-10.083, -0.5, 22.16], [-12.241, 1.026, 22.16], [-12.511, -1.644, 22.16], [-12.78, -4.314, 22.16], [-13.05, -6.984, 22.16], [-14.399, 2.552, 22.16], [-14.668, -0.118, 22.16], [-14.938, -2.788, 22.16], [-15.208, -5.458, 22.16], [-10.353, -3.17, 22.16], [-10.623, -5.84, 22.16], [-17.366, -3.932, 22.16]]}, "notes_on_the_results": {"warnings": ["The first layer has been pulled out of shape. For 1 of its 12 Ru, the nearest atom of the film's other layers is 3.51 Å away, against 2.62 Å as it was laid. Parting the film just behind that layer wasn't calculated."]}, "run_times": ["search of a film's placings with PET-MAD (108 atoms): 84 s on 16 vCPUs (AMD EPYC).", "r²SCAN+rVV10 relaxation of a slab, 5 runs (48 to 108 atoms): 31 to 522 s each on 16 vCPUs (AMD EPYC, Intel Xeon)."]}